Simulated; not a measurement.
{"formula": "SrNi2P2", "space_group": "I4/mmm", "property": "vacancy", "of": {"defect": "P vacancy", "charge": 0}, "method": {"name": "r²SCAN supercell, relaxed in a fixed cell", "program": "dft", "known_error": "In 25 pure metals the vacancy's energy was 0.3 eV from the measured one on average and up to 1.1 eV off; no alloy or metallic compound was checked, and of magnetic compounds only two oxides, whose O vacancies were 0.3 and 0.9 eV too high."}, "notes": ["It is in a supercell of 60 atoms that repeats every 11.0 Å.", "In the compound the chemical potential of P is at most its element's, and wherever it is lower, the vacancy costs less by as much."], "structure": {"cell": {"a": 3.888, "c": 11.101}, "sites": [["Sr", "2a", 0, 0, 0], ["Ni", "4d", 0, 0.5, 0.25], ["P", "4e", 0, 0, 0.3485]], "relaxed_in": "r²SCAN", "starting_structure": "a calculated one from the Materials Cloud three-dimensional crystals database, as copied in the data set Massive Atomic Diversity"}, "values": {"formation_energy_with_its_atom_put_in_its_element_eV": 2.12, "the_same_with_no_atom_moved_eV": 2.47, "element_as": "black P (space group Cmce; measured enthalpies usually start from red P or else from white P, which lies higher)", "change_of_net_moment_muB": 0.0}, "ground_state": {"method": "r²SCAN", "program": "dft", "energy_above_hull_meV_per_atom": 0, "magnetic_order": "none"}, "notes_on_the_results": {"notes": ["Relaxing moves the nearest atoms: 4 Ni by 0.38 Å outwards.", "A learned potential (PET-OMat) gave DFT its first guess. It also pushed the atoms around this vacancy to look for other minima, and the lowest that it reached in that way led DFT to the same energy as another starting structure. From the undistorted crystal, DFT reached the same energy."]}, "run_times": {"this_property": ["The learned potential PET-OMat, relaxations of a supercell with a vacancy (59 atoms, 1 defect position): 46 s on 16 vCPUs (AMD EPYC).", "r²SCAN relaxation in a fixed cell, 4 runs (16 k-points): from 20 s (60 atoms, 4 steps) to 91 s (59 atoms, 10 steps) on 16 vCPUs, summing to 3.4 min.", "r²SCAN single point, 8 runs (59 atoms): from 23 s (16 k-points, spin-polarised) to 2.2 min (144 k-points) on 16 vCPUs, summing to 8.1 min.", "r²SCAN single point, 2 runs (5 atoms): 7 s (192 k-points) and 13 s (1,728 k-points) on 4 vCPUs.", "Together these used 3.3 vCPU-hours.", "Its runs, timed or not, include those on the perfect crystal, but not any shared ones behind its element's energy."]}}